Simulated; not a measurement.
{"subject": "A step of wet etching: the Si–O bond of Si(CH₃)₂(OH)–OSi(OH)₃, attacked in water by H₂F₃⁻, with 3 further water molecules", "context": "The cluster is a free molecule that stands for one site of a low-k organosilicate, with no lattice to hold it. The etchant is met in concentrated HF. Clusters and etchants are crossed systematically, so this needn't be a workable etch, and one step's rate isn't a film's etch rate.", "cluster_smiles": "C[Si:1](C)(O)[O:2][Si](O)(O)O", "etchant_smiles": "[F-:3].F.F", "numbered_atoms": "1 is the centre, 2 leaves it, and 3 or an atom like it attacks. Protons on N, O, S and halogens are free to move, so the names are of the starting forms.", "total_charge": -1, "method": {"search": "A learned potential (OrbMol-v2), with a correction for the solvent that we fitted to DFT, searched at random for the complexes, intermediates and saddles, with protons passing directly or by way of the other molecules. It kept only paths on which the named etchant breaks the named bond, though a water may bind the centre too, and which leave the cluster's other bonds whole. So an attack by another of the molecules, on another bond or on a capping group may be faster. Most of that search ran on a quicker network that we taught to copy the potential, which then refined the lowest. All structures are closed shells, so no path by way of radicals, or of the solid's own electrons and holes, was searched.", "structures_and_vibrations": "B3LYP-D4 in PySCF, in a C-PCM continuum of water with SMD's radii (but at least 2 Å for metals), then converged the lowest candidates, followed each saddle downhill to both its ends by relaxations in short steps, and gave the vibrations, by differences of its forces. Its basis is def2-SVP on H to F, and def2-TZVP on heavier atoms without the main groups' f functions, with diffuse functions on N, chalcogens and halogens. Every structure, vibration and energy here is from DFT or beyond. ", "energies": "Final energies are single points by PySCF, in the def2-TZVPD basis with density fitting, in SMD's continuum of water at 25 °C, with SMD18's radii for Br and I and at least 2 Å for each metal. Elements past Kr have def2's scalar-relativistic core potentials, and there is no other relativity, no spin–orbit coupling and no counterpoise correction. The second continuum is C-PCM, with 1.2 times the van der Waals radii (1.32 Å for H, and at least 2.4 Å for metals) and no surface tensions. The values in a vacuum are on the same structures. There most ions with two or more negative charges don't bind their last electrons, which only the basis holds in. CCSD(T) is a composite estimate of its basis limit in a vacuum, with ωB97M-V's solvation energy added: Hartree–Fock in quadruple zeta, MP2's correlation extrapolated from triple and quadruple zeta (both by PySCF), and Psi4's DLPNO-CCSD(T) less its local MP2 in triple zeta, with its normal cut-offs, but for a tight one on pairs and looser ones on triples. The bases are jun-cc-pV(n+d)Z for H, B to F and Al to Cl, cc-pwCVnZ for the d block, and aug-cc-pwCVnZ less its highest diffuse shell for the heavier p block, with core potentials from Cu on. The d block's outer cores and the heavier p block's d shells are correlated, and other cores are frozen. On 14 small reactions of ours, the local approximation was 0.014 eV (0.6% of their mean size) from canonical CCSD(T) on average, and at most 0.04 eV (3%), and bound every complex a little too weakly.", "charges_and_bond_orders": "Charges, Wiberg's bond orders (both in intrinsic atomic orbitals) and frontier levels are ωB97M-V's in SMD. Atoms are numbered by their lines in that point's own structure, and angles are in degrees.", "free_energies": "A free energy adds to each method's energy the zero-point and thermal terms of a rigid rotor and harmonic oscillator, with Grimme's free-rotor entropy for soft modes, at 1 mol/L. Each state is the lowest arrangement that was found for it, with no symmetry number or entropy of conformers, so values are for one bond. Changes of conformer and of hydrogen bonds, the moves of protons away from an intermediate's centre or within the reactants' and products' complexes, and a metal's uptake of water are all taken to be fast.", "barriers_and_rates": "The barrier is the largest rise in free energy along the path, from the separate reactants, their complex, or any intermediate that is reached before that rise's top. B3LYP-D4, with estimated thermal terms, judges which minima off the path are so reached. But where such a minimum seemed deep enough to raise the barrier, and its way in lay within about 30 kJ/mol of that top, ωB97M-V at 25 °C settles it for all methods. Every method's barrier is along the path that is lowest by ωB97M-V, which needn't be its own lowest. Rates are Eyring's, with no tunnelling or recrossing. The continuum is that of pure water at 25 °C at every temperature, which is a rough stand-in for a hot or concentrated bath, and its own entropy is counted in the energy. Bringing molecules together costs a gas's entropy here, so a barrier from the separate reactants probably grows too fast with temperature, by roughly 15 kJ/mol in 100 K, and these rates give no reliable activation energy."}, "known_errors": "These calculations missed their check against measurements, in every method. On 31 measured rates of molecules in water, ωB97M-V's barriers are 13 kJ/mol (17%) off on average, which is over a hundredfold in rate. It orders 49 of 53 clearly different pairs of molecules' rates rightly, but its differences are about as far off as the measured ones are large. Against 19 etch rates of Si, Ge and their compounds, each taken as one site's barrier, it's 27 kJ/mol (30%) off, and orders only 16 of 21 clear pairs rightly, so it doesn't predict selectivities. Its 22 activation energies are 30 kJ/mol (51%) too low on average. No molecule tested an oxidation, fluoride's attack on Si, or any bond of Si or Ge but Si–O, and nothing tested HfO₂, ZrO₂, a low-k film or any III–V compound but AlN. For Si–O bonds, ωB97M-V's barriers are 13 kJ/mol (19%) too high on average for four methylsiloxanes with H₃O⁺ and OH⁻, but 30 (30%) too low against six etch rates of silica. In our own tests, three new searches in place of the one, with an earlier and less thorough way of following them up, moved 102 barriers by 4 kJ/mol (6%) on average, 13 of them by over 10, and by at most 26. Converging and vibrating the structures again in a triple-zeta basis on every atom moved 21 smaller cases' barriers by 1.2 kJ/mol (1.4%) on average, and by at most 4. The forces leave out the grid's response. Adding it, on a finer grid, moved 34 structures' free energies by 0.3 kJ/mol on average (0.4% of a typical barrier), and by at most 3.", "separate_reactants": {"about": "The zero of every level is the cluster alone at 1 mol/L, and the etchant together with its waters at 1 mol/L, each in the continuum.", "cluster": {"centre": "Si2", "centre's_charge": 1.74, "centre's_neighbours": [{"atoms": "Si2–O5", "group": "O(Si), which leaves", "length_ang": 1.662, "bond_order": 0.69, "charge": -1.02, "hydrogen_bonds_accepted": 0}, {"atoms": "Si2–C1", "group": "CH₃", "length_ang": 1.854, "bond_order": 0.81, "charge": -0.94, "angle_from_the_leaving_atom": 108}, {"atoms": "Si2–C3", "group": "CH₃", "length_ang": 1.847, "bond_order": 0.83, "charge": -0.92, "angle_from_the_leaving_atom": 108}, {"atoms": "Si2–O4", "group": "OH", "length_ang": 1.663, "bond_order": 0.75, "charge": -0.91, "hydrogen_bonds_accepted": 0, "angle_from_the_leaving_atom": 109}], "highest_filled_eV": -10.476, "lowest_empty_eV": 0.601}, "etchant_with_its_waters": {"molecules": "HF₂⁻ + HF + 3 H₂O", "highest_filled_eV": -11.493}}, "mechanism": "associative: the centre takes a new group, and the bond breaks afterwards", "lowest_path_found": [{"point": "the reactants' complex", "molecules": "Si₂C₂H₁₀O₅ + HF₂⁻ + HF + 3 H₂O", "free_energy_at_25_C_kJ_per_mol": {"ωB97M-V": -2.5, "PBE0-D3(BJ)": -6.8, "r²SCAN-D4": -14.6, "LC-ωPBE-D3(BJ)": 2.0, "ωB97M-V in C-PCM": 1.0}, "energy_without_thermal_terms_by_ωB97M-V_kJ_per_mol": -75.2, "centre": "Si2", "centre's_charge": 1.72, "centre's_neighbours": [{"atoms": "Si2–O5", "group": "O(Si), which leaves", "length_ang": 1.649, "bond_order": 0.71, "charge": -1.01, "hydrogen_bonds_accepted": 0}, {"atoms": "Si2–C1", "group": "CH₃", "length_ang": 1.853, "bond_order": 0.82, "charge": -0.92, "angle_from_the_leaving_atom": 108}, {"atoms": "Si2–C3", "group": "CH₃", "length_ang": 1.849, "bond_order": 0.83, "charge": -0.92, "angle_from_the_leaving_atom": 108}, {"atoms": "Si2–O4", "group": "OH", "length_ang": 1.669, "bond_order": 0.73, "charge": -0.89, "hydrogen_bonds_accepted": 1, "angle_from_the_leaving_atom": 108}]}, {"point": "saddle 1", "what": "Between the two ends of its descents, Si2–F10 forms and H27 moves from F12 to O5.", "unstable_mode_per_cm": "120i", "that_mode_mostly_changes": ["Si2–F10"], "free_energy_at_25_C_kJ_per_mol": {"ωB97M-V": 62.6, "PBE0-D3(BJ)": 72.7, "r²SCAN-D4": 62.6, "LC-ωPBE-D3(BJ)": 74.5, "ωB97M-V in C-PCM": 68.4}, "energy_without_thermal_terms_by_ωB97M-V_kJ_per_mol": -8.5, "centre": "Si2", "centre's_charge": 1.69, "centre's_neighbours": [{"atoms": "Si2–O5", "group": "O(Si), which leaves", "length_ang": 1.778, "bond_order": 0.53, "charge": -0.97, "hydrogen_bonds_accepted": 1}, {"atoms": "Si2–C1", "group": "CH₃", "length_ang": 1.86, "bond_order": 0.82, "charge": -0.91, "angle_from_the_leaving_atom": 98}, {"atoms": "Si2–C3", "group": "CH₃", "length_ang": 1.863, "bond_order": 0.82, "charge": -0.9, "angle_from_the_leaving_atom": 100}, {"atoms": "Si2–O4", "group": "OH", "length_ang": 1.685, "bond_order": 0.71, "charge": -0.87, "hydrogen_bonds_accepted": 1, "angle_from_the_leaving_atom": 92}, {"atoms": "Si2–F10", "group": "F", "length_ang": 2.18, "bond_order": 0.21, "charge": -0.64, "hydrogen_bonds_accepted": 1, "angle_from_the_leaving_atom": 171}], "other_changing_bonds": [{"atoms": "O5–H27", "length_ang": 1.394, "bond_order": 0.26}, {"atoms": "F12–H27", "length_ang": 1.025, "bond_order": 0.54}]}, {"point": "intermediate 1", "what": "an adduct", "molecules": "Si₂C₂H₁₁O₅F + HF + F⁻ + 3 H₂O", "free_energy_at_25_C_kJ_per_mol": {"ωB97M-V": 58.3, "PBE0-D3(BJ)": 68.4, "r²SCAN-D4": 57.7, "LC-ωPBE-D3(BJ)": 70.6, "ωB97M-V in C-PCM": 62.4}, "energy_without_thermal_terms_by_ωB97M-V_kJ_per_mol": -18.1, "centre": "Si2", "centre's_charge": 1.7, "centre's_neighbours": [{"atoms": "Si2–O5", "group": "OH(Si), which leaves", "length_ang": 2.041, "bond_order": 0.32, "charge": -0.88, "hydrogen_bonds_accepted": 0}, {"atoms": "Si2–C1", "group": "CH₃", "length_ang": 1.861, "bond_order": 0.82, "charge": -0.91, "angle_from_the_leaving_atom": 89}, {"atoms": "Si2–C3", "group": "CH₃", "length_ang": 1.863, "bond_order": 0.82, "charge": -0.91, "angle_from_the_leaving_atom": 91}, {"atoms": "Si2–O4", "group": "OH", "length_ang": 1.69, "bond_order": 0.7, "charge": -0.86, "hydrogen_bonds_accepted": 1, "angle_from_the_leaving_atom": 83}, {"atoms": "Si2–F10", "group": "F", "length_ang": 1.792, "bond_order": 0.43, "charge": -0.59, "hydrogen_bonds_accepted": 1, "angle_from_the_leaving_atom": 172}]}, {"point": "saddle 2", "what": "Between the two ends of its descents, Si2–O5 breaks.", "unstable_mode_per_cm": "71i", "that_mode_mostly_changes": ["Si2–O5"], "free_energy_at_25_C_kJ_per_mol": {"ωB97M-V": 60.7, "PBE0-D3(BJ)": 72.0, "r²SCAN-D4": 61.9, "LC-ωPBE-D3(BJ)": 74.8, "ωB97M-V in C-PCM": 65.8}, "energy_without_thermal_terms_by_ωB97M-V_kJ_per_mol": -17.4, "centre": "Si2", "centre's_charge": 1.72, "centre's_neighbours": [{"atoms": "Si2–O5", "group": "OH(Si), which leaves", "length_ang": 2.245, "bond_order": 0.22, "charge": -0.89, "hydrogen_bonds_accepted": 0}, {"atoms": "Si2–C1", "group": "CH₃", "length_ang": 1.855, "bond_order": 0.83, "charge": -0.91, "angle_from_the_leaving_atom": 85}, {"atoms": "Si2–C3", "group": "CH₃", "length_ang": 1.857, "bond_order": 0.83, "charge": -0.91, "angle_from_the_leaving_atom": 88}, {"atoms": "Si2–O4", "group": "OH", "length_ang": 1.682, "bond_order": 0.71, "charge": -0.86, "hydrogen_bonds_accepted": 1, "angle_from_the_leaving_atom": 80}, {"atoms": "Si2–F10", "group": "F", "length_ang": 1.741, "bond_order": 0.48, "charge": -0.58, "hydrogen_bonds_accepted": 1, "angle_from_the_leaving_atom": 173}]}, {"point": "the products' complex", "molecules": "SiC₂H₇OF + SiH₄O₄ + HF₂⁻ + 3 H₂O", "free_energy_at_25_C_kJ_per_mol": {"ωB97M-V": -5.0, "PBE0-D3(BJ)": -3.1, "r²SCAN-D4": -11.7, "LC-ωPBE-D3(BJ)": 4.8, "ωB97M-V in C-PCM": 2.1}, "energy_without_thermal_terms_by_ωB97M-V_kJ_per_mol": -79.0, "centre": "Si2", "centre's_charge": 1.78, "centre's_neighbours": [{"atoms": "Si2–O5", "group": "OH(Si), which leaves", "length_ang": 3.881, "bond_order": 0, "charge": -0.92, "hydrogen_bonds_accepted": 1}, {"atoms": "Si2–C1", "group": "CH₃", "length_ang": 1.845, "bond_order": 0.83, "charge": -0.93}, {"atoms": "Si2–C3", "group": "CH₃", "length_ang": 1.847, "bond_order": 0.82, "charge": -0.94}, {"atoms": "Si2–O4", "group": "OH", "length_ang": 1.647, "bond_order": 0.77, "charge": -0.89, "hydrogen_bonds_accepted": 1}, {"atoms": "Si2–F11", "group": "F", "length_ang": 1.641, "bond_order": 0.6, "charge": -0.6, "hydrogen_bonds_accepted": 0}]}], "barrier": {"at_25_C_kJ_per_mol": {"ωB97M-V": 65.1, "PBE0-D3(BJ)": 79.5, "r²SCAN-D4": 77.2, "LC-ωPBE-D3(BJ)": 74.8, "ωB97M-V in C-PCM": 68.4}, "range_over_the_methods_kJ_per_mol": 14.4, "that_range_as_percent_of_ωB97M-V's_barrier": 22, "by_ωB97M-V_it_runs": "from the reactants' complex to saddle 1", "its_parts_by_ωB97M-V_kJ_per_mol": {"energy_in_a_vacuum": 81.8, "the_continuum": -15.1, "zero_point_energy": 0.8, "thermal_enthalpy": 1.7, "minus_T_times_entropy": -4.0}, "the_same_rise_by_the_structures'_B3LYP-D4_kJ_per_mol": 84.9}, "rates": [{"celsius": 25, "barrier_by_ωB97M-V_kJ_per_mol": 65.1, "log10_of_the_rate_per_second_with_1_mol_per_L_of_etchant": {"ωB97M-V": 1.4, "PBE0-D3(BJ)": -1.1, "r²SCAN-D4": -0.7, "LC-ωPBE-D3(BJ)": -0.3, "ωB97M-V in C-PCM": 0.8}, "log10_of_the_dilute_rate_constant_from_the_separate_reactants_by_ωB97M-V_L_per_mol_s": 1.8}, {"celsius": 80, "barrier_by_ωB97M-V_kJ_per_mol": 73.5, "log10_of_the_rate_per_second_with_1_mol_per_L_of_etchant": {"ωB97M-V": 2.0, "PBE0-D3(BJ)": 0.5, "r²SCAN-D4": 1.6, "LC-ωPBE-D3(BJ)": 0.1, "ωB97M-V in C-PCM": 1.1}}], "another_path": {"mechanism": "associative: the centre takes a new group, and the bond breaks afterwards", "points": ["the reactants' complex", {"point": "saddle 3", "what": "Between the two ends of its descents, Si2–F10 forms, H22 moves from F12 to O4 and H26 moves from F10 to F11.", "unstable_mode_per_cm": "162i", "that_mode_mostly_changes": ["Si2–F10"], "free_energy_at_25_C_kJ_per_mol": {"ωB97M-V": 46.8, "PBE0-D3(BJ)": 50.6, "r²SCAN-D4": 37.9, "LC-ωPBE-D3(BJ)": 54.6, "ωB97M-V in C-PCM": 54.3}, "energy_without_thermal_terms_by_ωB97M-V_kJ_per_mol": -29.8, "centre": "Si2", "centre's_charge": 1.69, "centre's_neighbours": [{"atoms": "Si2–O5", "group": "O(Si), which leaves", "length_ang": 1.635, "bond_order": 0.73, "charge": -1.0, "hydrogen_bonds_accepted": 0}, {"atoms": "Si2–C1", "group": "CH₃", "length_ang": 1.854, "bond_order": 0.84, "charge": -0.9, "angle_from_the_leaving_atom": 115}, {"atoms": "Si2–C3", "group": "CH₃", "length_ang": 1.858, "bond_order": 0.84, "charge": -0.9, "angle_from_the_leaving_atom": 117}, {"atoms": "Si2–O4", "group": "OH₂", "length_ang": 1.817, "bond_order": 0.5, "charge": -0.74, "hydrogen_bonds_accepted": 0, "angle_from_the_leaving_atom": 96}, {"atoms": "Si2–F10", "group": "F", "length_ang": 2.251, "bond_order": 0.18, "charge": -0.61, "hydrogen_bonds_accepted": 1, "angle_from_the_leaving_atom": 82}], "other_changing_bonds": [{"atoms": "O4–H22", "length_ang": 1.063, "bond_order": 0.59}, {"atoms": "F10–H26", "length_ang": 1.193, "bond_order": 0.36}, {"atoms": "F11–H26", "length_ang": 1.1, "bond_order": 0.45}, {"atoms": "F12–H22", "length_ang": 1.355, "bond_order": 0.24}]}, {"point": "intermediate 2", "what": "an adduct", "molecules": "Si₂C₂H₁₁O₅F + HF + F⁻ + 3 H₂O", "free_energy_at_25_C_kJ_per_mol": {"ωB97M-V": 39.1, "PBE0-D3(BJ)": 46.2, "r²SCAN-D4": 34.9, "LC-ωPBE-D3(BJ)": 50.2, "ωB97M-V in C-PCM": 45.5}, "energy_without_thermal_terms_by_ωB97M-V_kJ_per_mol": -45.3, "centre": "Si2", "centre's_charge": 1.7, "centre's_neighbours": [{"atoms": "Si2–O5", "group": "O(Si), which leaves", "length_ang": 1.647, "bond_order": 0.71, "charge": -1.01, "hydrogen_bonds_accepted": 0}, {"atoms": "Si2–C1", "group": "CH₃", "length_ang": 1.865, "bond_order": 0.82, "charge": -0.9, "angle_from_the_leaving_atom": 118}, {"atoms": "Si2–C3", "group": "CH₃", "length_ang": 1.867, "bond_order": 0.82, "charge": -0.91, "angle_from_the_leaving_atom": 118}, {"atoms": "Si2–O4", "group": "OH₂", "length_ang": 1.971, "bond_order": 0.37, "charge": -0.74, "hydrogen_bonds_accepted": 0, "angle_from_the_leaving_atom": 90}, {"atoms": "Si2–F10", "group": "F", "length_ang": 1.845, "bond_order": 0.38, "charge": -0.59, "hydrogen_bonds_accepted": 1, "angle_from_the_leaving_atom": 89}]}, {"point": "saddle 4", "what": "Between the two ends of its descents, H27 moves from O4 to O14 and H28 moves from F10 to F12.", "unstable_mode_per_cm": "441i", "that_mode_mostly_changes": ["O14–H27", "O4–H27"], "free_energy_at_25_C_kJ_per_mol": {"ωB97M-V": 60.0, "PBE0-D3(BJ)": 64.3, "r²SCAN-D4": 51.0, "LC-ωPBE-D3(BJ)": 67.3, "ωB97M-V in C-PCM": 70.7}, "energy_without_thermal_terms_by_ωB97M-V_kJ_per_mol": -6.3, "note": "By ωB97M-V, with the thermal terms, it lies under a neighbouring minimum, and so is no barrier from that side.", "centre": "Si2", "centre's_charge": 1.72, "centre's_neighbours": [{"atoms": "Si2–O5", "group": "O(Si), which leaves", "length_ang": 1.76, "bond_order": 0.54, "charge": -1.04, "hydrogen_bonds_accepted": 0}, {"atoms": "Si2–C1", "group": "CH₃", "length_ang": 1.872, "bond_order": 0.8, "charge": -0.91, "angle_from_the_leaving_atom": 95}, {"atoms": "Si2–C3", "group": "CH₃", "length_ang": 1.876, "bond_order": 0.8, "charge": -0.91, "angle_from_the_leaving_atom": 96}, {"atoms": "Si2–O4", "group": "OH₂", "length_ang": 1.762, "bond_order": 0.58, "charge": -0.75, "hydrogen_bonds_accepted": 0, "angle_from_the_leaving_atom": 86}, {"atoms": "Si2–F11", "group": "F", "length_ang": 1.839, "bond_order": 0.39, "charge": -0.66, "hydrogen_bonds_accepted": 1, "angle_from_the_leaving_atom": 167}], "other_changing_bonds": [{"atoms": "O4–H27", "length_ang": 1.204, "bond_order": 0.41}, {"atoms": "F10–H28", "length_ang": 1.115, "bond_order": 0.43}, {"atoms": "F12–H28", "length_ang": 1.171, "bond_order": 0.38}, {"atoms": "O14–H27", "length_ang": 1.204, "bond_order": 0.42}]}, {"point": "intermediate 3", "what": "an adduct", "molecules": "Si₂C₂H₁₀O₅F⁻ + 2 F⁻ + 2 H₃O⁺ + H₂O", "free_energy_at_25_C_kJ_per_mol": {"ωB97M-V": 66.9, "PBE0-D3(BJ)": 66.1, "r²SCAN-D4": 52.2, "LC-ωPBE-D3(BJ)": 71.4, "ωB97M-V in C-PCM": 73.4}, "energy_without_thermal_terms_by_ωB97M-V_kJ_per_mol": -16.4, "centre": "Si2", "centre's_charge": 1.7, "centre's_neighbours": [{"atoms": "Si2–O5", "group": "O(Si), which leaves", "length_ang": 1.891, "bond_order": 0.43, "charge": -1.01, "hydrogen_bonds_accepted": 1}, {"atoms": "Si2–C1", "group": "CH₃", "length_ang": 1.88, "bond_order": 0.79, "charge": -0.91, "angle_from_the_leaving_atom": 92}, {"atoms": "Si2–C3", "group": "CH₃", "length_ang": 1.873, "bond_order": 0.8, "charge": -0.91, "angle_from_the_leaving_atom": 92}, {"atoms": "Si2–O4", "group": "OH", "length_ang": 1.734, "bond_order": 0.64, "charge": -0.84, "hydrogen_bonds_accepted": 2, "angle_from_the_leaving_atom": 85}, {"atoms": "Si2–F11", "group": "F", "length_ang": 1.778, "bond_order": 0.45, "charge": -0.68, "hydrogen_bonds_accepted": 0, "angle_from_the_leaving_atom": 171}]}, {"point": "saddle 5", "what": "Between the two ends of its descents, Si2–O5 breaks and H27 moves from F12 to O5.", "unstable_mode_per_cm": "206i", "that_mode_mostly_changes": ["F12–H27", "O5–H27"], "free_energy_at_25_C_kJ_per_mol": {"ωB97M-V": 63.5, "PBE0-D3(BJ)": 74.7, "r²SCAN-D4": 62.7, "LC-ωPBE-D3(BJ)": 75.8, "ωB97M-V in C-PCM": 69.9}, "energy_without_thermal_terms_by_ωB97M-V_kJ_per_mol": -8.9, "note": "By ωB97M-V, with the thermal terms, it lies under a neighbouring minimum, and so is no barrier from that side.", "centre": "Si2", "centre's_charge": 1.69, "centre's_neighbours": [{"atoms": "Si2–O5", "group": "OH(Si), which leaves", "length_ang": 1.938, "bond_order": 0.39, "charge": -0.93, "hydrogen_bonds_accepted": 0}, {"atoms": "Si2–C1", "group": "CH₃", "length_ang": 1.863, "bond_order": 0.82, "charge": -0.91, "angle_from_the_leaving_atom": 92}, {"atoms": "Si2–C3", "group": "CH₃", "length_ang": 1.869, "bond_order": 0.82, "charge": -0.91, "angle_from_the_leaving_atom": 93}, {"atoms": "Si2–O4", "group": "OH", "length_ang": 1.701, "bond_order": 0.69, "charge": -0.86, "hydrogen_bonds_accepted": 2, "angle_from_the_leaving_atom": 85}, {"atoms": "Si2–F10", "group": "F", "length_ang": 1.84, "bond_order": 0.39, "charge": -0.6, "hydrogen_bonds_accepted": 1, "angle_from_the_leaving_atom": 172}], "other_changing_bonds": [{"atoms": "O5–H27", "length_ang": 1.192, "bond_order": 0.43}, {"atoms": "F12–H27", "length_ang": 1.162, "bond_order": 0.39}]}, "the products' complex"], "barrier_at_25_C_kJ_per_mol": {"ωB97M-V": 69.3, "PBE0-D3(BJ)": 81.6, "r²SCAN-D4": 77.3, "LC-ωPBE-D3(BJ)": 75.8, "ωB97M-V in C-PCM": 73.4}}, "net_reaction": {"about": "That bond's reaction with the neutral reagent, between separate molecules in the continuum with no explicit water, each at 1 mol/L but for water, which is pure. Against eight measured equilibria, ωB97M-V's net reactions are 28 kJ/mol (109%) too favourable for the four in which HF replaces a borate's OH, and 6 (47%) off on average for the rest. Against the NBS tables (Wagman et al., J. Phys. Chem. Ref. Data 11, Suppl. 2, 1982), ωB97M-V in SMD hydrates a lone HF 14 kJ/mol (43%) too weakly, and a water 4 kJ/mol (16%) too strongly, which by itself makes the side with HF too high.", "smiles": "C[Si](C)(O)O[Si](O)(O)O + F >> C[Si](C)(O)F + O[Si](O)(O)O", "free_energy_at_25_C_kJ_per_mol": {"ωB97M-V": -39.1, "PBE0-D3(BJ)": -37.1, "r²SCAN-D4": -41.9, "LC-ωPBE-D3(BJ)": -35.7, "CCSD(T)": -37.4, "ωB97M-V in C-PCM": -36.4}, "energy_without_thermal_terms_by_ωB97M-V_kJ_per_mol": -28.6}, "other_saddles_or_held_points": {"about": "These are the structures' own B3LYP-D4 energies, with no thermal terms, above the reactants' complex. None is on the paths above.", "list": [{"between": ["the reactants' complex", "a side reaction's product"], "is_a_saddle": true, "energy_kJ_per_mol": 68.4, "changing_bonds_ang": ["Si–F 2.13", "O–H 1.34", "F–H 1.05"]}, {"between": ["intermediate 2", "a side reaction's product"], "is_a_saddle": true, "energy_kJ_per_mol": 70.5, "changing_bonds_ang": ["Si–O 2.26"]}]}, "starts_in_the_search": 10116, "series": ["Si–OSi(OH)₃, with OH or CH₃ on the centre, in which what changes is the number of CH₃ groups on the centre", "Si(CH₃)₂(OH)–OSi(OH)₃ with each etchant"], "structures_ang": {"the separate cluster": ["C -1.664 -0.910 -0.909", "Si -0.619 0.606 -0.690", "C -1.565 2.160 -0.373", "O 0.305 0.890 -2.043", "O 0.395 0.354 0.603", "Si 1.507 -0.629 1.241", "O 2.717 0.199 1.962", "O 0.925 -1.511 2.490", "O 2.026 -1.560 -0.007", "H -2.238 -1.118 0.008", "H -1.037 -1.790 -1.127", "H -2.376 -0.781 -1.740", "H -0.884 3.019 -0.255", "H -2.253 2.375 -1.207", "H -2.163 2.066 0.548", "H 0.799 0.147 -2.421", "H 3.251 0.804 1.426", "H 0.165 -2.091 2.334", "H 2.707 -2.229 0.160"], "the reactants' complex": ["C 2.294 -0.233 1.730", "Si 1.598 -0.451 0.026", "C 2.648 -1.458 -1.115", "O 1.389 1.033 -0.709", "O 0.125 -1.180 0.156", "Si -1.496 -1.208 0.187", "O -2.093 0.325 0.194", "O -2.094 -1.983 -1.114", "O -2.012 -2.036 1.499", "F -0.673 -1.370 -3.307", "F -1.202 1.780 2.166", "F 0.477 2.867 1.023", "O -2.469 1.809 -2.060", "O -0.122 0.910 -2.964", "O -1.012 -0.517 3.562", "H 1.631 0.393 2.347", "H 3.287 0.244 1.694", "H 2.400 -1.212 2.226", "H 3.652 -1.014 -1.218", "H 2.191 -1.516 -2.116", "H 2.763 -2.484 -0.730", "H 1.059 1.763 -0.134", "H -1.808 0.919 0.939", "H -1.625 -1.827 -1.966", "H -1.718 -1.617 2.347", "H -0.290 2.379 1.573", "H 0.468 0.991 -2.168", "H -2.493 2.746 -1.811", "H -2.399 1.314 -1.206", "H -0.402 -0.341 -3.156", "H -0.983 1.335 -2.688", "H -0.071 -0.734 3.658", "H -1.020 0.372 3.136"], "saddle 1": ["C -0.040 1.443 1.690", "Si -1.002 0.945 0.178", "C -2.781 0.427 0.370", "O -0.486 1.498 -1.329", "O -0.233 -0.638 -0.079", "Si -0.331 -1.670 -1.370", "O -1.640 -1.315 -2.289", "O 1.077 -1.593 -2.189", "O -0.604 -3.197 -0.886", "F -1.821 2.965 0.169", "F -2.933 3.918 1.989", "F 1.577 -1.316 1.373", "O 2.131 0.867 -2.006", "O 1.263 -4.072 0.879", "O 3.480 0.496 0.396", "H -0.431 2.357 2.153", "H 1.019 1.606 1.431", "H -0.076 0.632 2.436", "H -3.354 0.665 -0.540", "H -2.867 -0.653 0.559", "H -3.250 0.967 1.207", "H -0.808 2.395 -1.507", "H -1.677 -0.434 -2.693", "H 1.545 -0.711 -2.183", "H 0.064 -3.605 -0.276", "H -2.444 3.492 1.199", "H 0.794 -0.999 0.792", "H 2.628 0.812 -1.156", "H 1.255 1.245 -1.765", "H 2.044 -4.468 0.460", "H 1.562 -3.196 1.190", "H 2.885 -0.144 0.834", "H 3.455 1.281 0.963"], "intermediate 1": ["C 0.020 1.510 1.608", "Si -1.120 1.175 0.177", "C -2.775 0.361 0.447", "O -0.567 1.414 -1.402", "O -0.214 -0.639 -0.057", "Si -0.289 -1.652 -1.377", "O -1.581 -1.220 -2.282", "O 1.132 -1.574 -2.172", "O -0.579 -3.188 -0.938", "F -1.835 2.818 0.158", "F -2.976 4.030 1.961", "F 1.593 -1.381 1.397", "O 2.149 0.892 -1.910", "O 1.303 -3.921 0.849", "O 3.403 0.271 0.460", "H -0.253 2.441 2.125", "H 1.061 1.599 1.261", "H -0.015 0.684 2.335", "H -3.402 0.477 -0.452", "H -2.701 -0.708 0.684", "H -3.295 0.870 1.275", "H -0.863 2.250 -1.795", "H -1.608 -0.282 -2.534", "H 1.593 -0.689 -2.158", "H 0.091 -3.588 -0.320", "H -2.523 3.539 1.259", "H 0.545 -0.898 0.620", "H 2.600 0.766 -1.039", "H 1.256 1.238 -1.695", "H 2.114 -4.261 0.441", "H 1.516 -2.987 1.118", "H 2.749 -0.356 0.869", "H 3.472 1.007 1.087"], "saddle 2": ["C 0.217 1.464 1.754", "Si -1.070 1.322 0.425", "C -2.690 0.471 0.744", "O -0.581 1.510 -1.173", "O -0.171 -0.701 0.047", "Si -0.333 -1.597 -1.331", "O -1.671 -1.079 -2.123", "O 1.032 -1.476 -2.221", "O -0.618 -3.169 -1.018", "F -1.694 2.944 0.531", "F -3.969 3.903 0.211", "F 1.756 -1.552 1.365", "O 2.109 0.957 -1.830", "O 1.331 -4.017 0.657", "O 3.485 0.143 0.405", "H 0.057 2.376 2.348", "H 1.225 1.506 1.315", "H 0.181 0.596 2.428", "H -3.362 0.611 -0.118", "H -2.586 -0.604 0.935", "H -3.172 0.941 1.617", "H -0.864 2.344 -1.580", "H -1.698 -0.119 -2.272", "H 1.507 -0.601 -2.167", "H 0.069 -3.609 -0.449", "H -3.100 3.513 0.330", "H 0.610 -0.988 0.647", "H 2.601 0.756 -0.996", "H 1.235 1.298 -1.546", "H 2.115 -4.358 0.198", "H 1.586 -3.105 0.973", "H 2.854 -0.510 0.819", "H 3.611 0.831 1.075"], "the products' complex": ["C -1.623 1.991 1.127", "Si -2.158 0.225 1.083", "C -2.699 -0.414 -0.563", "O -0.966 -0.679 1.771", "O 1.070 -0.261 -1.016", "Si 2.231 -0.142 0.141", "O 3.310 0.996 -0.294", "O 1.551 0.267 1.574", "O 3.087 -1.532 0.267", "F 1.796 -3.399 1.734", "F -3.459 0.088 2.074", "F -0.447 -3.155 1.223", "O 2.160 3.317 -1.070", "O -0.122 -2.618 -1.366", "O 0.058 1.975 -2.210", "H -0.752 2.138 0.471", "H -2.432 2.654 0.781", "H -1.340 2.289 2.149", "H -3.584 0.140 -0.914", "H -2.958 -1.484 -0.509", "H -1.896 -0.288 -1.305", "H -0.851 -1.648 1.566", "H 2.943 1.883 -0.554", "H 0.627 -0.054 1.724", "H 2.686 -2.248 0.808", "H -0.322 -2.882 -0.435", "H -0.988 -2.493 -1.783", "H 0.770 -3.300 1.516", "H 1.354 2.944 -1.508", "H 1.824 3.829 -0.317", "H 0.606 -1.134 -1.164", "H 0.360 1.112 -1.834", "H 0.163 1.884 -3.169"], "saddle 3": ["C 2.145 -0.797 -1.623", "Si 1.314 -0.662 0.029", "C 2.150 -1.104 1.628", "O 1.412 1.143 0.210", "O -0.318 -0.752 -0.007", "Si -1.873 -0.530 0.365", "O -2.720 -0.406 -1.029", "O -2.407 -1.785 1.261", "O -2.090 0.813 1.286", "F 1.141 -2.898 -0.165", "F -0.713 -3.804 0.834", "F 0.199 2.387 -1.470", "O -1.179 0.702 -2.953", "O -1.973 3.059 -0.144", "O 0.225 1.811 2.465", "H 2.459 0.187 -2.002", "H 3.034 -1.444 -1.557", "H 1.456 -1.249 -2.354", "H 2.533 -0.215 2.151", "H 1.439 -1.619 2.292", "H 2.991 -1.790 1.445", "H 0.905 1.704 -0.537", "H -2.211 -0.012 -1.789", "H -1.866 -2.606 1.158", "H -2.143 1.670 0.773", "H 0.174 -3.364 0.355", "H 1.048 1.460 1.096", "H -0.617 1.337 -2.436", "H -0.563 0.024 -3.269", "H -1.162 2.862 -0.685", "H -2.691 3.159 -0.787", "H 0.548 1.300 3.223", "H -0.649 1.418 2.237"], "intermediate 2": ["C 2.077 -0.729 -1.693", "Si 1.341 -0.831 0.016", "C 2.340 -1.019 1.583", "O 1.406 1.130 0.195", "O -0.300 -0.775 0.146", "Si -1.863 -0.543 0.428", "O -2.664 -0.471 -0.995", "O -2.452 -1.768 1.345", "O -2.132 0.812 1.315", "F 1.237 -2.667 -0.130", "F -0.678 -3.864 0.689", "F 0.043 2.368 -1.505", "O -1.162 0.590 -2.951", "O -2.039 3.043 -0.122", "O 0.190 1.765 2.524", "H 2.287 0.296 -2.026", "H 3.018 -1.303 -1.724", "H 1.390 -1.199 -2.416", "H 2.690 -0.069 2.007", "H 1.728 -1.535 2.341", "H 3.216 -1.659 1.388", "H 0.867 1.637 -0.508", "H -2.145 -0.103 -1.763", "H -1.994 -2.621 1.216", "H -2.188 1.664 0.791", "H 0.108 -3.367 0.353", "H 1.038 1.419 1.075", "H -0.652 1.279 -2.435", "H -0.498 -0.059 -3.228", "H -1.245 2.833 -0.693", "H -2.779 3.149 -0.739", "H 0.496 1.210 3.258", "H -0.680 1.388 2.260"], "saddle 4": ["C -1.132 1.432 -2.851", "Si -0.633 1.054 -1.087", "C 0.840 1.917 -0.308", "O -1.735 0.040 -0.158", "O 0.211 -0.440 -1.480", "Si 1.395 -1.487 -1.332", "O 2.107 -1.874 -2.766", "O 0.674 -2.897 -0.821", "O 2.602 -1.056 -0.322", "F -1.262 -1.971 2.992", "F -1.729 2.377 -0.430", "F -0.307 0.105 3.041", "O 2.204 -0.326 2.233", "O -1.598 -2.288 0.444", "O -1.648 2.409 2.334", "H -1.949 0.755 -3.155", "H -0.289 1.247 -3.535", "H -1.482 2.466 -2.989", "H 0.714 3.009 -0.296", "H 0.964 1.583 0.734", "H 1.770 1.670 -0.841", "H -2.456 0.497 0.301", "H 2.668 -1.207 -3.188", "H 1.237 -3.639 -0.555", "H 2.396 -0.763 0.607", "H -1.457 -2.271 1.432", "H -1.661 -1.130 0.118", "H -0.807 -0.954 3.028", "H 2.693 0.495 2.396", "H 1.278 -0.129 2.515", "H -0.763 -2.645 0.034", "H -1.174 1.577 2.546", "H -1.670 2.445 1.356"], "intermediate 3": ["C -1.096 2.717 1.204", "Si -1.473 0.884 1.021", "C -2.673 0.307 -0.296", "O -0.675 -0.265 2.047", "O 0.006 0.619 -0.126", "Si 1.575 0.912 0.159", "O 2.101 2.330 -0.485", "O 1.835 0.908 1.787", "O 2.560 -0.183 -0.566", "F 2.464 -2.439 0.650", "F -2.738 0.943 2.269", "F -0.905 -3.015 -1.108", "O 0.153 -2.592 1.122", "O -0.407 -0.937 -2.150", "O 2.037 -0.986 -3.118", "H -1.966 3.278 1.574", "H -0.275 2.870 1.925", "H -0.776 3.157 0.246", "H -3.706 0.585 -0.043", "H -2.635 -0.791 -0.395", "H -2.426 0.731 -1.280", "H -1.171 -0.411 2.866", "H 1.559 3.117 -0.326", "H 1.101 0.464 2.260", "H 2.588 -1.081 -0.117", "H 0.484 -0.996 -2.620", "H -0.638 -1.911 -1.702", "H 1.253 -2.524 0.912", "H -0.313 -2.776 0.233", "H -0.171 -1.699 1.459", "H -0.269 -0.291 -1.366", "H 2.216 -0.296 -3.776", "H 2.382 -0.631 -2.261"], "saddle 5": ["C 0.260 1.156 2.033", "Si -0.955 1.021 0.627", "C -2.677 0.356 0.918", "O -0.502 1.504 -0.939", "O -0.251 -0.710 0.114", "Si -0.543 -1.532 -1.286", "O -1.753 -0.784 -2.098", "O 0.842 -1.655 -2.144", "O -0.984 -3.083 -1.030", "F -1.553 2.742 0.887", "F -3.746 3.742 0.582", "F 1.603 -1.607 1.252", "O 2.021 0.734 -1.894", "O 2.663 -3.322 -0.658", "O 3.492 0.112 0.367", "H 0.018 2.004 2.688", "H 1.281 1.298 1.645", "H 0.264 0.236 2.636", "H -3.340 0.637 0.084", "H -2.703 -0.738 1.024", "H -3.098 0.806 1.832", "H -0.730 2.425 -1.137", "H -1.667 0.187 -2.118", "H 1.379 -0.810 -2.154", "H -1.809 -3.259 -0.555", "H -2.875 3.320 0.700", "H 0.677 -1.145 0.725", "H 2.581 0.584 -1.094", "H 1.196 1.142 -1.548", "H 2.133 -2.890 -1.356", "H 2.391 -2.822 0.138", "H 2.844 -0.508 0.774", "H 3.542 0.859 0.984"]}, "run_times": ["search by a learned potential (OrbMol-v2) plus a model of solvation (33 atoms): 838 s on 32 vCPUs (Intel Xeon).", "convergence of saddles, with the descents to their ends, by B3LYP-D4 in C-PCM water, in PySCF, 7 runs (33 atoms): 903 to 4,566 s each on 16 vCPUs (AMD EPYC).", "relaxation of the lowest candidates by B3LYP-D4 in C-PCM water, in PySCF, 7 runs (33 atoms): 93 to 899 s each on 16 vCPUs (AMD EPYC, Intel Xeon).", "vibrations by B3LYP-D4 in C-PCM water, in PySCF, 11 runs (33 atoms): 705 to 1,615 s each on 32 vCPUs (AMD EPYC, Intel Xeon).", "def2-TZVPD single points in PySCF, in four functionals in SMD water, and in ωB97M-V also in C-PCM and a vacuum, 11 runs (33 atoms): 890 to 1,347 s each on 8 vCPUs (AMD EPYC, Intel Xeon).", "search by a learned potential (OrbMol-v2) plus a model of solvation, 3 runs (12 to 19 atoms): 17 to 416 s each on 16 vCPUs (AMD EPYC).", "relaxation of the lowest candidates by B3LYP-D4 in C-PCM water, in PySCF (19 atoms): 268 s on 8 vCPUs (AMD EPYC).", "vibrations by B3LYP-D4 in C-PCM water, in PySCF (19 atoms): 309 s on 16 vCPUs (Intel Xeon).", "relaxation of the lowest candidates by B3LYP-D4 in C-PCM water, in PySCF, 4 runs (2 to 14 atoms): 12 to 109 s each on 4 vCPUs (AMD EPYC).", "vibrations by B3LYP-D4 in C-PCM water, in PySCF, 4 runs (2 to 14 atoms): 7 to 177 s each on 4 vCPUs (AMD EPYC).", "search by a learned potential (OrbMol-v2) plus a model of solvation, 2 runs (2 to 9 atoms): 11 to 208 s each on 4 vCPUs (AMD EPYC).", "def2-TZVPD single points in PySCF, in four functionals in SMD water, and in ωB97M-V also in C-PCM and a vacuum, 5 runs (2 to 19 atoms): 11 to 673 s each on 4 vCPUs (AMD EPYC, Intel Xeon)."]}